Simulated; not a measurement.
{"title": "Selective deposition: a molecule's loss from a full layer of SiMe₃(NMe₂) [(dimethylamino)trimethylsilane] on bare Ru(0001), by H₂ [hydrogen]", "notation": "A star marks what is bound to the surface. Where an atom or a bond is called the face's, it may be the layer's.", "scope": "Only a few sorts of loss were searched, and “the by-product” is whatever leaves the layer. The co-reactant has to react within the layer. Any that splits elsewhere on the metal and diffuses in is left out. No other isomer of what leaves was searched.", "series": [{"series": "Selective deposition: a molecule's loss from a layer of SiMe₃(NMe₂) [(dimethylamino)trimethylsilane] on each surface, by H₂ [hydrogen]", "what_changes": "the surface"}, {"series": "Selective deposition: a molecule's loss from a layer of each inhibitor on bare Ru(0001), by H₂ [hydrogen]", "what_changes": "the inhibitor"}, {"series": "Selective deposition: a molecule's loss from a layer of SiMe₃(NMe₂) [(dimethylamino)trimethylsilane] on bare Ru(0001), by each co-reactant", "what_changes": "the co-reactant"}], "method": {"slab": "The slab was cut from the bulk crystal, with 4 atomic layers. The lowest 2 are held at the bulk's places. Its pattern was then repeated in a wider cell. It carries a layer of SiC₅H₁₄N from SiMe₃(NMe₂), held by C–Ru and N–Ru bonds (SiMe₃(NMe₂) → SiC₅H₁₄N* + ½ H₂), with 3 in the cell, or 1.9 per nm². Learned potentials proposed that packing, and it's full by our own criterion. For each sort of loss up to three molecules were tried, from the half that the potential finds better held (or the nearest pairs, for a disulfide), and the easiest is given. A weaker one may go sooner, and the last ones later. For this record DFT relaxed all but the 50 held atoms of the slab's 163 (Ru₁₀₀Si₃C₁₅H₄₂N₃), in a periodic cell of 13.49 by 13.49 Å at 120° (1.57 nm²) that is 27.5 Å high.", "dft": "Plane-wave PAW DFT, with a cutoff of 510 eV (around which the plane waves fade out), a 2×2 mesh of k-points shifted from Γ by 0.5 and 0.5 of a step, Gaussian smearing of 0.2 eV and a dipole correction. Each gas is one molecule in a box, at the same cutoff. Structures were converged on r²SCAN+rVV10's own forces, to 0.03 eV/Å unless a doubt says otherwise, by our optimiser, in which a learned potential only chooses the next point. Each energy is then a single point with a search for lower electronic states, magnetic ones included. The values in optB88-vdW, rev-vdW-DF2 and RPBE are such single points on r²SCAN+rVV10's structures, and not those methods' own minima or saddles. RPBE has no dispersion term, so can put a state that dispersion binds, as it does a large adsorbed molecule, far too high.", "search_for_poses": "The bound state is the lowest unreacted one that the searches for reactions met, so only places near the reacting sites were tried.", "search_for_reactions": "The sorts of reaction were chosen by rule, from the molecule's groups and the face's sites. Each was searched with the potential PET-MAD (PET-MAD-S 1.6, learned from r²SCAN without spin), with D3(BJ) added, from many docked starts at a few sites of each kind, by climbing from half-made bonds and by driving them. DFT followed the likeliest paths of the likeliest sorts, going by their tops and by how firmly their products are held. A product is its own path's, and a lower one may lie at another site. A saddle has a negative curvature in DFT, and was followed down on both sides. No barrier was searched for between the gas, the bound state and a path's own start. A lower path, or another reaction altogether, may exist.", "warnings": "The optimiser's points go through the program's interface for dynamics, which can warn of a trajectory's energy whenever the search jumps to an unrelated structure. A real change of electronic state at a given structure shows against its single point, and is then listed as a doubt.", "states": "All of these are r²SCAN+rVV10's, unless a key names another method. An atom's number is its place in the cell, and a bonded neighbour is any atom within about 1.3 times the sum of the covalent radii, which at a saddle can be a mere contact. Energies count from the surface before the step, with any arriving gas far away. An imaginary wavenumber is from DFT's curvature along a direction that the optimiser's model gave, so its size is a lower limit. Where a molecule has no bound empty level, its LUMO is a state of its box. A d band's centre is taken from 10 eV below the Fermi level to 5 eV above. The dipole is the whole cell's, and is positive where its positive end is on top. Lists of vibrations hold the other atoms still, and so can give a smaller imaginary one. Positions are those of the molecule and the atoms that hold it, with the vacuum along +z."}, "known_errors": ["This method's transition states missed our check against measurements: r²SCAN+rVV10 put 18 of 19, mostly of small molecules on silicon and metals, lower against the gas than experiments do, and was off by 0.38 eV on average (76% of their mean size, or 3.7 decades in a rate at 250 °C), and rev-vdW-DF2 by 0.30 eV (59%). A second check judged r²SCAN+rVV10's mean errors by pass marks that we fixed beforehand. Its measurements are mostly of small molecules, and its desorptions mostly of weakly bound ones, near 200 K. The 55 free-energy barriers to desorption from metals were 22% off, mostly too high, which passes, but is no better than guessing one value for all (rev-vdW-DF2 was 30% off, mostly too low, and misses). Without Au and Ag r²SCAN+rVV10's error is 32%, which would miss. The 31 on bare oxides and graphite were 18% off, which passes (rev-vdW-DF2 was 29% off, and misses). The 20 prefactors of desorption were 1.5 decades off, mostly too high, which only just passes, but is no better than guessing one value for all. The 16 free-energy barriers to a first reaction on metals were 26% off, mostly too low, which misses (rev-vdW-DF2 was 26% off, mostly too low, and misses). The 14 free-energy barriers to a layer's decomposition on metals were 51% off, mostly too high, which misses, and is no better than guessing one value for all (rev-vdW-DF2 was 50% off, and misses). The worst was four times too high, in a perfect layer that left its fragments no free site, and 3 more layers gave no value. The 10 chances that a precursor reacts at a collision were 4.2 decades off, too high in 8, which misses, and is no better than guessing one value for all (rev-vdW-DF2 was 4.0 decades off, too high in 8, and misses). About half of those references are our estimates from the dose that saturates a face, whereas the calculation is for its best site. The 12 chances that H₂ or CH₄ reacts at a collision with a metal were 1.6 decades off, too high in 12, which passes (rev-vdW-DF2 was 1.0 decades off, too high in 10, and passes). The 43 full layers' densities were 27% off, which misses. On metals the outcome was right for 42 of 43 molecules that react on heating, and 18 of 27 that leave whole, which misses. Another 5 of its slowest cases hadn't ended. No rate was checked for a precursor of Mo, Ru or Hf, on a native oxide, or for any precursor on a layer.", "Outside the rates, energies are electronic ones, extrapolated to no smearing, with no zero-point, thermal or entropy terms and no spin–orbit coupling. They hold for this slab and coverage, and the slab's size wasn't varied for this case.", "The layer is one small, perfect patch, and its neighbours' rearranging adds noise to every energy. A molecule beside a gap, a step or an earlier loss may go much sooner. One that has made further bonds to the face or to its neighbours, which this layer leaves out, may go much later.", "These are calculated steps on ideal slabs, and no forecast of whether or where a film grows, even where the methods agree. A rule that we built on such steps called 22 of 50 published cases of selective deposition rightly (44%), where always saying “no selectivity” gets 25."], "doubts": ["Some of these results are doubtful; see the notes after them."], "binding": {"value": {"quantity": "adsorption energy, which is negative where it binds. With its sign turned it's the barrier to desorption, if none lies in the way of adsorption", "eV": {"r²SCAN+rVV10": -0.32, "optB88-vdW": -0.16, "rev-vdW-DF2": -0.16, "RPBE": 0.17}, "agreement": "The slab's 3 methods with dispersion agree on the sign, and span 0.16 eV, or 50% of r²SCAN+rVV10's value. RPBE, without dispersion, has the opposite sign to r²SCAN+rVV10."}, "held_by": "2 bonds between its H and the face's Ru", "shortest_distances_Å": {"its H to the face's Ru": 1.68}, "its_most_stretched_bond": "H–H, by 31%", "states": {"the surface alone": {"bonded_neighbours_Å": {"Ru100": "9 Ru at 2.57 to 2.70"}, "bader_charges_e": {"Ru100": -0.06}, "work_function_eV": 3.06, "d_band_centres_from_the_fermi_level_eV": {"Ru100": -1.68}, "dipole_e_Å": 1.84}, "the free molecule": {"bonded_neighbours_Å": {"H164": "H165 0.74", "H165": "H164 0.74"}, "bader_charges_e": {"H164": 0.0, "H165": 0.0}, "homo_lumo_gap_eV": {"r²SCAN+rVV10": 10.91}}, "the bound molecule": {"bonded_neighbours_Å": {"Ru100": "H165 1.68, H164 1.69, 9 Ru at 2.61 to 2.75", "H164": "H165 0.97, Ru100 1.69", "H165": "H164 0.97, Ru100 1.68"}, "bader_charges_e": {"Ru100": 0.02, "H164": -0.07, "H165": -0.04, "sum over the atoms from the gas": -0.11}, "work_function_eV": 3.11, "dipole_e_Å": 1.78}}, "vibrations": {"method": "r²SCAN+rVV10, harmonic, with imaginary wavenumbers written as negative", "moving_atoms": "H3", "zero_point_energy_less_the_reactants_eV": 0.11, "wavenumbers_per_cm": [2846, 2103, 1885, 990, 852, 702, 474, 430, 201]}, "positions_Å": "Ru100 -4.00 10.12 12.36; H164 -4.13 10.47 14.01; H165 -3.44 9.80 13.91"}, "reactions": [{"sort": "the group's replacement by the co-reactant", "equation": "C₅H₁₄NSi* + H₂ → SiMe₃(NMe₂) + H*", "reacting_bonds": {"where_the_path's_search_began": "at a Ru atom bonded to one C and nine Ru, for the second molecule that was tried", "bonds_to_form": ["H165–C102"], "bonds_to_break": ["H164–H165"], "pairs_that_the_search_drew_together": ["H164–Ru79"], "bonds_free_to_break_or_stay": ["C102–Ru78", "C102–Ru79", "C102–Ru99", "N114–Ru98"]}, "outcome": "Two saddles were found on the path.", "doubts": ["Some of these results are doubtful; see the notes after them."], "values": [{"quantity": "barrier, from the bound molecule to the highest saddle", "eV": {"r²SCAN+rVV10": 0.19, "optB88-vdW": 0.21, "rev-vdW-DF2": 0.16, "RPBE": 0.11}, "agreement": "The slab's 3 methods with dispersion span 0.05 eV, or 26% of r²SCAN+rVV10's value."}, {"quantity": "energy of the highest saddle, from the reactants apart", "eV": {"r²SCAN+rVV10": -0.13, "optB88-vdW": 0.06, "rev-vdW-DF2": 0.01, "RPBE": 0.29}, "agreement": "The slab's 3 methods with dispersion disagree on the sign, and span 0.19 eV, or 146% of r²SCAN+rVV10's value. RPBE, without dispersion, has the opposite sign to r²SCAN+rVV10."}, {"quantity": "largest rise to a saddle on the path itself, between the two states that give it in r²SCAN+rVV10", "definition": "The energy of saddle 2 less that of intermediate 1. It's the path's largest rise from a minimum to a later saddle.", "eV": {"r²SCAN+rVV10": 1.01, "optB88-vdW": 0.9, "rev-vdW-DF2": 0.95, "RPBE": 0.9}, "agreement": "The slab's 3 methods with dispersion span 0.11 eV, or 11% of r²SCAN+rVV10's value."}, {"quantity": "reaction energy with all the products on the surface, from the reactants apart", "eV": {"r²SCAN+rVV10": -0.58, "optB88-vdW": -0.55, "rev-vdW-DF2": -0.47, "RPBE": -0.5}, "agreement": "The slab's 3 methods with dispersion agree on the sign, and span 0.11 eV, or 19% of r²SCAN+rVV10's value. RPBE, without dispersion, has the same sign as r²SCAN+rVV10."}, {"quantity": "reaction energy with the by-product in the gas, from the reactants apart", "eV": {"r²SCAN+rVV10": 0.61, "optB88-vdW": 0.54, "rev-vdW-DF2": 0.45, "RPBE": -1.48}, "agreement": "The slab's 3 methods with dispersion agree on the sign, and span 0.16 eV, or 26% of r²SCAN+rVV10's value. RPBE, without dispersion, has the opposite sign to r²SCAN+rVV10."}, {"quantity": "desorption energy of the by-product, which includes the surface's relaxation afterwards, with no barrier searched for", "eV": {"r²SCAN+rVV10": 1.19, "optB88-vdW": 1.09, "rev-vdW-DF2": 0.92, "RPBE": -0.98}, "agreement": "The slab's 3 methods with dispersion agree on the sign, and span 0.27 eV, or 23% of r²SCAN+rVV10's value. RPBE, without dispersion, has the opposite sign to r²SCAN+rVV10."}], "states": [{"state": "the path's start", "is": "a minimum", "energy_eV": -0.32, "lengths_Å": {"H165–C102": 2.87, "H164–H165": 0.97, "H164–Ru79": 3.01, "C102–Ru78": 2.29, "C102–Ru79": 2.55, "C102–Ru99": 2.18, "N114–Ru98": 2.34}, "bonded_neighbours_Å": {"Ru78": "H104 1.92, C102 2.29, 9 Ru at 2.57 to 2.76", "Ru79": "9 Ru at 2.56 to 2.76", "Ru98": "N114 2.34, 9 Ru at 2.64 to 2.76", "Ru99": "C102 2.18, 9 Ru at 2.56 to 2.76", "C102": "H103 1.11, H104 1.16, Si101 1.86, Ru99 2.18, Ru78 2.29", "N114": "C115 1.48, C113 1.48, Si101 1.82, Ru98 2.34", "H164": "H165 0.97, Ru100 1.69", "H165": "H164 0.97, Ru100 1.68"}, "bader_charges_e": {"Ru78": 0.05, "Ru79": 0.05, "Ru98": 0.1, "Ru99": 0.1, "C102": -1.09, "N114": -1.4, "H164": -0.07, "H165": -0.04, "sum over the atoms from the gas": -0.11}, "work_function_eV": 3.11, "dipole_e_Å": 1.78, "other_bonds_since_the_reactants": "Ru100–H164 and Ru100–H165 formed, and Ru86–C123, Ru86–H125 and Ru95–C123 parted"}, {"state": "saddle 1", "is": "a saddle", "energy_eV": -0.29, "lengths_Å": {"H165–C102": 2.99, "H164–H165": 1.05, "H164–Ru79": 2.61, "C102–Ru78": 2.29, "C102–Ru79": 2.54, "C102–Ru99": 2.18, "N114–Ru98": 2.34}, "angles_deg": {"H164–H165–C102": 89, "Ru78–C102–H165": 128, "Ru79–C102–H165": 69, "Ru99–C102–H165": 68}, "imaginary_wavenumber_per_cm": 468, "bonded_neighbours_Å": {"Ru78": "H104 1.92, C102 2.29, 9 Ru at 2.57 to 2.76", "Ru79": "9 Ru at 2.55 to 2.77", "Ru98": "N114 2.34, 9 Ru at 2.64 to 2.76", "Ru99": "C102 2.18, 9 Ru at 2.56 to 2.74", "C102": "H103 1.11, H104 1.16, Si101 1.86, Ru99 2.18, Ru78 2.29", "N114": "C115 1.48, C113 1.48, Si101 1.82, Ru98 2.34", "H164": "Ru100 1.67", "H165": "Ru100 1.67"}, "bader_charges_e": {"Ru78": 0.05, "Ru79": 0.06, "Ru98": 0.1, "Ru99": 0.1, "C102": -1.09, "N114": -1.4, "H164": -0.06, "H165": -0.1}, "work_function_eV": 3.11, "dipole_e_Å": 1.78, "other_bonds_since_the_reactants": "Ru100–H164 and Ru100–H165 formed, and Ru86–C123, Ru86–H125 and Ru95–C123 parted"}, {"state": "intermediate 1", "is": "a minimum", "energy_eV": -1.14, "lengths_Å": {"H165–C102": 2.8, "H164–H165": 2.69, "H164–Ru79": 1.92, "C102–Ru78": 2.27, "C102–Ru79": 2.64, "C102–Ru99": 2.18, "N114–Ru98": 2.35}, "bonded_neighbours_Å": {"Ru78": "H104 1.91, C102 2.27, 9 Ru at 2.57 to 2.78", "Ru79": "H164 1.92, 9 Ru at 2.58 to 2.77", "Ru98": "N114 2.35, 9 Ru at 2.63 to 2.78", "Ru99": "H165 1.85, C102 2.18, 9 Ru at 2.60 to 2.78", "C102": "H103 1.11, H104 1.16, Si101 1.86, Ru99 2.18, Ru78 2.27", "N114": "C113 1.48, C115 1.48, Si101 1.81, Ru98 2.35", "H164": "Ru80 1.84, Ru100 1.85, Ru79 1.92", "H165": "Ru100 1.85, Ru99 1.85, Ru95 1.91"}, "bader_charges_e": {"Ru78": 0.05, "Ru79": 0.1, "Ru98": 0.1, "Ru99": 0.16, "C102": -1.08, "N114": -1.4, "H164": -0.28, "H165": -0.28}, "work_function_eV": 3.07, "dipole_e_Å": 1.82, "other_bonds_since_the_reactants": "Ru80–H164, Ru95–H165, Ru99–H165, Ru100–H164 and Ru100–H165 formed"}, {"state": "saddle 2", "is": "a saddle", "energy_eV": -0.13, "lengths_Å": {"H165–C102": 1.47, "H164–H165": 2.41, "H164–Ru79": 1.91, "C102–Ru78": 3.6, "C102–Ru79": 3.46, "C102–Ru99": 2.3, "N114–Ru98": 2.33}, "angles_deg": {"H164–H165–C102": 108, "Ru78–C102–H165": 87, "Ru79–C102–H165": 57, "Ru99–C102–H165": 48}, "imaginary_wavenumber_per_cm": 926, "bonded_neighbours_Å": {"Ru78": "9 Ru at 2.53 to 2.76", "Ru79": "H164 1.91, 9 Ru at 2.57 to 2.77", "Ru98": "N114 2.33, 9 Ru at 2.63 to 2.76", "Ru99": "H165 1.70, C102 2.30, 9 Ru at 2.65 to 2.74", "C102": "H104 1.09, H103 1.10, Si101 1.84, Ru99 2.30", "N114": "C113 1.48, C115 1.48, Si101 1.81, Ru98 2.33", "H164": "Ru100 1.86, Ru80 1.86, Ru79 1.91", "H165": "Ru99 1.70"}, "bader_charges_e": {"Ru78": -0.06, "Ru79": 0.03, "Ru98": 0.08, "Ru99": 0.07, "C102": -0.96, "N114": -1.4, "H164": -0.29, "H165": -0.02}, "work_function_eV": 3.05, "dipole_e_Å": 1.83, "other_bonds_since_the_reactants": "Ru80–H164 and Ru100–H164 formed, and Ru78–H104 parted"}, {"state": "the path's end", "is": "a minimum", "energy_eV": -0.58, "lengths_Å": {"H165–C102": 1.1, "H164–H165": 3.1, "H164–Ru79": 1.88, "C102–Ru78": 4.03, "C102–Ru79": 4.01, "C102–Ru99": 3.15, "N114–Ru98": 2.43}, "bonded_neighbours_Å": {"Ru78": "9 Ru at 2.54 to 2.74", "Ru79": "H164 1.88, 9 Ru at 2.57 to 2.78", "Ru98": "N114 2.43, 9 Ru at 2.66 to 2.74", "Ru99": "9 Ru at 2.57 to 2.72", "C102": "H104 1.09, H103 1.10, H165 1.10, Si101 1.86", "N114": "C113 1.48, C115 1.48, Si101 1.81, Ru98 2.43", "H164": "Ru100 1.86, Ru79 1.88, Ru80 1.89", "H165": "C102 1.10"}, "bader_charges_e": {"Ru78": -0.08, "Ru79": 0.01, "Ru98": 0.06, "Ru99": -0.03, "C102": -0.8, "N114": -1.4, "H164": -0.29, "H165": 0.01}, "work_function_eV": 3.03, "dipole_e_Å": 1.86, "other_bonds_since_the_reactants": "Ru80–H164 and Ru100–H164 formed, and Ru78–H104 parted"}, {"state": "the surface after the step", "is": "a minimum", "lengths_Å": {"H164–Ru79": 1.88}, "bonded_neighbours_Å": {"Ru78": "9 Ru at 2.57 to 2.70", "Ru79": "H164 1.88, 9 Ru at 2.58 to 2.80", "Ru98": "9 Ru at 2.58 to 2.70", "Ru99": "9 Ru at 2.57 to 2.69", "H164": "Ru100 1.86, Ru79 1.88, Ru80 1.89"}, "bader_charges_e": {"Ru78": -0.08, "Ru79": 0.01, "Ru98": -0.08, "Ru99": -0.07, "H164": -0.29}, "work_function_eV": 3.49, "dipole_e_Å": 1.47, "other_bonds_since_the_reactants": "Ru80–H164 and Ru100–H164 formed"}, {"state": "the leaving gas", "is": "a molecule of SiC₅H₁₅N", "lengths_Å": {"H165–C102": 1.09}, "bonded_neighbours_Å": {"C102": "H104 1.09, H165 1.09, H103 1.09, Si101 1.87", "N114": "C115 1.45, C113 1.45, Si101 1.73", "H165": "C102 1.09"}, "bader_charges_e": {"C102": -0.73, "N114": -1.51, "H165": 0.0}, "homo_lumo_gap_eV": {"r²SCAN+rVV10": 4.75}}], "vibrations_at_its_top": {"method": "r²SCAN+rVV10, harmonic, with imaginary wavenumbers written as negative", "moving_atoms": "C5H16NRuSi", "zero_point_energy_less_the_reactants_eV": 0.06, "wavenumbers_per_cm": [3102, 3082, 3080, 3060, 3040, 3030, 3029, 3008, 2972, 2968, 2935, 2911, 2874, 2856, 1705, 1481, 1466, 1455, 1451, 1446, 1434, 1426, 1419, 1399, 1396, 1363, 1271, 1262, 1230, 1171, 1157, 1123, 1087, 1049, 1027, 993, 924, 916, 839, 838, 813, 785, 738, 726, 692, 666, 614, 594, 485, 449, 378, 360, 333, 323, 273, 253, 251, 231, 215, 202, 190, 179, 175, 162, 158, 145, 125, 102, 74, 61, 60, -934]}, "positions_Å": {"saddle 2": "Ru78 6.72 0.82 12.28; Ru79 4.05 0.82 12.30; Ru80 1.29 0.77 12.37; Ru98 8.13 -1.55 12.40; Ru99 5.41 -1.56 12.41; Ru100 2.69 -1.56 12.32; Si101 6.75 -2.06 15.46; C102 5.21 -1.39 14.69; H103 4.41 -1.85 15.30; H104 5.10 -0.32 14.84; C105 6.86 -3.92 15.49; H106 5.86 -4.34 15.66; H107 7.51 -4.25 16.30; H108 7.25 -4.36 14.56; C109 6.72 -1.53 17.27; H110 6.50 -0.47 17.40; H111 7.65 -1.76 17.81; H112 5.92 -2.09 17.77; C113 8.38 0.04 15.11; N114 8.25 -1.38 14.72; C115 9.45 -2.08 15.23; H116 8.54 0.14 16.20; H117 7.48 0.60 14.83; H118 9.24 0.49 14.60; H119 9.43 -3.13 14.93; H120 9.52 -2.00 16.32; H121 10.35 -1.63 14.79; H164 2.68 0.00 13.34; H165 4.26 -1.79 13.63", "the surface after the step": "Ru78 6.74 0.77 12.30; Ru79 4.08 0.78 12.32; Ru80 1.29 0.76 12.37; Ru98 8.10 -1.56 12.30; Ru99 5.41 -1.56 12.31; Ru100 2.74 -1.57 12.32; H164 2.72 -0.01 13.34"}, "notes_on_the_results": {"doubts": ["One of the potential's lowest adsorbed complexes reacted as DFT relaxed it, by this step or another, so there may be a way with no barrier."]}}], "rates": {"about": "Rates are by transition-state theory, from each named method's energies on r²SCAN+rVV10's structures, with a value for each temperature. The spread is the range of the methods' logarithms. rev-vdW-DF2 and optB88-vdW are close kin, so their agreement shows little. Gases are ideal, with their translation, rigid rotation, symmetry number and spin. Calculated vibrations are r²SCAN+rVV10's harmonic ones, of the whole molecule and of the surface's light atoms that it engages. A small imaginary one counts as real, and any under 50 cm⁻¹ is raised to that. Every site is taken to cover 0.2 nm², to match the calculated one, to ignore its neighbours and to trap each molecule that strikes it while it's empty. Desorption follows from that by detailed balance. “At once” marks a constant over kT/h, about 10¹³ s⁻¹, where this theory fails and no spread is given. A reaction's rate is how fast an unreacted site is converted for good, if that were its only reaction. A layer's group that leaves as a molecule counts as lost only once it's in the gas. The rate includes the wait for a molecule, so it can't exceed the collisions, and methods that all reach that limit may still differ on the barrier. Tunnelling, other conformers and a weakly bound molecule's free gliding are left out, so the spread isn't the whole error. These are single steps on an ideal face, and not rates of growth.", "celsius": [150, 250, 350, 450], "gas_pressure_Pa": 10, "log10_collisions_with_a_site_per_second": [5.3, 5.2, 5.2, 5.1], "the_whole_molecule": {"vibrations": "calculated", "entropy_of_adsorption_J_per_mol_K_at_250_C_and_1_bar": -114, "desorption": {"log10_prefactor_per_second_at_250_C": 15.0, "arrhenius_activation_energy_eV_at_250_C": {"r²SCAN+rVV10": 0.25}, "log10_rate_constant_per_second": {"r²SCAN+rVV10": [12.0, 12.6, 13.0, "at once"], "rev-vdW-DF2": ["at once", "at once", "at once", "at once"], "optB88-vdW": ["at once", "at once", "at once", "at once"]}}, "log10_share_of_sites_taken_if_it_did_not_react": {"r²SCAN+rVV10": [-6.8, -7.4, -7.8, -8.1], "rev-vdW-DF2": [-8.7, -9.0, -9.1, -9.2], "optB88-vdW": [-8.7, -9.0, -9.1, -9.2], "spread": [1.9, 1.6, 1.3, 1.1]}}, "reactions": [{"equation": "C₅H₁₄NSi* + H₂ → SiMe₃(NMe₂) + H*", "note": "Its path passes through a minimum at -1.14 eV in r²SCAN+rVV10, and its rate includes the wait there, with another state's vibrations standing in for that minimum's.", "vibrations": "calculated", "over_its_transition_state_from_the_bound_molecule": {"log10_prefactor_per_second_at_250_C": 13.0, "arrhenius_activation_energy_eV_at_250_C": {"r²SCAN+rVV10": 0.15, "rev-vdW-DF2": 0.12, "optB88-vdW": 0.17}, "log10_rate_constant_per_second": {"r²SCAN+rVV10": [11.2, 11.6, 11.8, 12.0], "rev-vdW-DF2": [11.6, 11.9, 12.1, 12.2], "optB88-vdW": [11.0, 11.4, 11.7, 11.9], "spread": [0.6, 0.5, 0.4, 0.3]}}, "log10_reverse_rate_constant_per_second": {"r²SCAN+rVV10": [8.0, 8.7, 9.3, 9.6], "rev-vdW-DF2": [7.7, 8.5, 9.1, 9.5], "optB88-vdW": [6.2, 7.3, 8.1, 8.6], "spread": [1.8, 1.4, 1.2, 1.0]}, "desorption_of_its_by_product": {"log10_prefactor_per_second_at_250_C": 18.6, "arrhenius_activation_energy_eV_at_250_C": {"r²SCAN+rVV10": 1.15, "rev-vdW-DF2": 0.88, "optB88-vdW": 1.05}, "log10_rate_constant_per_second": {"r²SCAN+rVV10": [4.8, 7.5, 9.2, 10.5], "rev-vdW-DF2": [8.0, 10.1, 11.4, 12.4], "optB88-vdW": [6.0, 8.4, 10.1, 11.2], "spread": [3.2, 2.6, 2.2, 1.9]}}, "log10_chance_that_a_colliding_molecule_reacts_before_it_leaves": {"r²SCAN+rVV10": [-3.9, -2.3, -1.5, -1.3], "rev-vdW-DF2": [-2.6, -2.3, -2.2, -2.2], "optB88-vdW": [-3.4, -2.8, -2.6, -2.5], "spread": [1.3, 0.5, 1.1, 1.2]}, "log10_rate_per_site_per_second": {"r²SCAN+rVV10": [-1.6, 2.4, 3.7, 3.8], "rev-vdW-DF2": [1.6, 2.9, 2.9, 3.0], "optB88-vdW": [1.7, 2.4, 2.5, 2.6], "spread": [3.3, 0.5, 1.2, 1.2]}}]}, "notes_on_the_results": {"doubts": ["The layer is crowded, in that its weakest molecule gains 0.4 eV less than a lone one in r²SCAN+rVV10. Any one molecule's loss can relieve that, so a fast loss may only thin the layer.", "The face has rearranged under the bound molecule, in that 2 of its Ru–C and 1 of its Ru–H bonds parted. The binding includes that, and no barrier to it was searched for.", "The bound molecule has a bond far longer than in the gas (H–H, by 31%), so it's only loosely called whole."]}, "run_times": ["r²SCAN+rVV10 relaxation, with the learned potential PET-MAD choosing the steps, 7 runs (143 to 165 atoms): 214 to 1,172 s each on 16 vCPUs (AMD EPYC, Intel Xeon).", "r²SCAN+rVV10 single point, with a search for lower electronic states, 12 runs (143 to 165 atoms): 1,386 to 2,524 s each on 16 vCPUs (AMD EPYC, Intel Xeon).", "r²SCAN+rVV10 relaxation of a molecule in the DFT code, with the learned potential PET-MAD choosing the steps, 2 runs (2 to 22 atoms): 15 to 90 s each on 8 vCPUs (AMD EPYC).", "r²SCAN+rVV10 single point of a molecule in the DFT code, with a search for lower electronic states, 2 runs (2 to 22 atoms): 15 to 75 s each on 8 vCPUs (AMD EPYC).", "search for the step's paths with the learned potential PET-MAD and D3(BJ) (165 atoms): 11,316 s on 32 vCPUs (AMD EPYC).", "r²SCAN+rVV10 search for saddles and their ends in the DFT code, with the learned potential PET-MAD choosing the steps (165 atoms): 23,426 s on 16 vCPUs (Intel Xeon).", "anneals by molecular dynamics, and relaxations with a learned potential, and not DFT (143 atoms): 55 s on one shared H100.", "rev-vdW-DF2 single point of a molecule in the DFT code, with a search for lower electronic states, 2 runs (2 to 22 atoms): 9 to 30 s each on 8 vCPUs (AMD EPYC).", "optB88-vdW single point of a molecule in the DFT code, with a search for lower electronic states, 2 runs (2 to 22 atoms): 10 to 28 s each on 8 vCPUs (AMD EPYC).", "RPBE single point of a molecule in the DFT code, with a search for lower electronic states, 2 runs (2 to 22 atoms): 5 to 17 s each on 8 vCPUs (AMD EPYC).", "rev-vdW-DF2 single point, with a search for lower electronic states (163 atoms): 1,082 s on 16 vCPUs (AMD EPYC).", "optB88-vdW single point, with a search for lower electronic states (163 atoms): 1,243 s on 16 vCPUs (AMD EPYC).", "RPBE single point, with a search for lower electronic states (163 atoms): 996 s on 16 vCPUs (AMD EPYC).", "rev-vdW-DF2 single points on 6 structures in the DFT code, with a search for lower electronic states (165 atoms): 4,036 s on 16 vCPUs (AMD EPYC).", "optB88-vdW single points on 6 structures in the DFT code, with a search for lower electronic states (165 atoms): 4,059 s on 16 vCPUs (AMD EPYC).", "RPBE single points on 6 structures in the DFT code, with a search for lower electronic states (165 atoms): 3,286 s on 16 vCPUs (AMD EPYC).", "r²SCAN+rVV10 force constants by finite differences in the DFT code, 11 runs (143 to 165 atoms): 416 to 7,558 s each on 16 vCPUs (AMD EPYC, Intel Xeon).", "r²SCAN+rVV10 force constants by finite differences in the DFT code, 2 runs (2 to 22 atoms): 29 to 2,154 s each on 8 vCPUs (AMD EPYC, Intel Xeon)."]}